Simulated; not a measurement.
{"formula": "PbBiO2Cl", "space_group": "Cmcm", "property": "dielectric response", "method": {"name": "r²SCAN perturbation theory, at 0 K", "program": "dft", "known_error": "In our tests of r²SCAN on salts of Pb or Bi, without spin–orbit coupling, the static permittivity was typically 17% from the measured one and up to 68% (12 crystals), and no electronic permittivity under 10 was compared with a measurement."}, "notes": ["The indices and the reflectance, at normal incidence, hold well below the gap and above the vibrations, and the polarisability is by Clausius and Mossotti's relation. A single permittivity is a mean over directions, and the single index and the reflectance follow from the mean electronic permittivity. The principal indices are listed lowest first, and the birefringence is their spread.", "Tensors have x along a and y in the plane of a and b, and a Born tensor is that of the atom at its site's listed position, with a row for each direction of the field.", "The listed frequencies are harmonic, at Γ and transverse, with each degenerate set given once. Stability away from Γ wasn't calculated.", "The remaining notes are on the crystal's structure and ground state.", "With spin–orbit coupling a gap in r²SCAN is usually too narrow, so it needn't be nearer the real one than the gap without."], "values": {"static_permittivity": 26.7, "electronic_permittivity": 5.2, "ionic_permittivity": 21.5, "refractive_index": 2.28, "principal_refractive_indices": [2.207, 2.303, 2.328], "birefringence": 0.122, "reflectance_below_the_gap": 0.152, "electronic_polarisability_Å3_per_formula_unit": 13.7, "static_permittivity_tensor": [[29.3, 0, 0], [0, 21.1, 0], [0, 0, 29.6]], "electronic_permittivity_tensor": [[5.3, 0, 0], [0, 4.87, 0], [0, 0, 5.42]], "born_charges_e": [{"site": "Pb", "mean": 3.38, "tensor": [[3.81, 0, 0], [0, 2.9, 0], [0, 0, 3.45]]}, {"site": "Bi", "mean": 4.03, "tensor": [[4.12, 0, 0], [0, 3.13, 0], [0, 0, 4.84]]}, {"site": "O", "mean": -2.76, "tensor": [[-3.03, 0, 0], [0, -2.07, 0.08], [0, 0.42, -3.18]]}, {"site": "Cl", "mean": -1.9, "tensor": [[-1.87, 0, 0], [0, -1.88, 0], [0, 0, -1.93]]}], "infrared_active_frequencies_cm-1": [71, 82, 87, 95, 110, 133, 226, 296, 301, 414, 540], "permittivity_that_each_adds": [0.09, 4.88, 5.63, 5.15, 0.07, 0.36, 0.91, 1.89, 2.02, 0.37, 0.08], "other_optical_frequencies_cm-1": [68, 72, 81, 90, 104, 109, 122, 161, 161, 208, 248, 268, 397, 434, 445, 507], "highest_polar_longitudinal_frequency_cm-1": 561}, "structure": {"cell": {"a": 5.649, "b": 12.501, "c": 5.592}, "sites": [["Pb", "4c", 0, 0.1064, 0.25], ["Bi", "4c", 0, 0.4118, 0.25], ["O", "8e", 0.2634, 0, 0], ["Cl", "4c", 0, 0.7549, 0.25]], "relaxed_in": "r²SCAN", "starting_structure": "a measured one from the Crystallography Open Database"}, "ground_state": {"method": "r²SCAN", "program": "dft", "energy_above_hull_meV_per_atom": 0, "magnetic_order": "none"}, "notes_on_the_results": {"notes": ["Of the 21.5 that the ions add to the mean permittivity, 5.63 comes from the vibration at 87 cm⁻¹ (kinetic energy 86% Cl and 13% Pb), 5.15 from that at 95 cm⁻¹ (89% Cl) and 4.88 from that at 82 cm⁻¹ (84% Cl and 15% Pb). The polar vibrations' mean frequency, weighted by what each adds and taken over inverse squares, is 100 cm⁻¹.", "The lowest optical vibration's kinetic energy is 98% Pb, and the highest one's 97% O.", "The structure's symmetry forbids piezoelectricity.", "The remaining notes are on the crystal's structure and ground state.", "Without spin–orbit coupling, a wide gap in r²SCAN of an oxide of Bi is typically within about 10% of the measured edge of absorption."]}, "run_times": {"this_property": ["r²SCAN DFPT Γ-point phonons, permittivity and Born charges with their ground state (10 atoms, 96 k-points, further k-points of its own for the field's response): 35 s on 16 vCPUs (AMD EPYC)."]}}